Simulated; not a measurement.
{"material": "amorphous Zn₅₉Sn₂₄In₁₇ oxide", "family": "amorphous oxide semiconductors", "design": {"base": "Zn", "second": "Sn", "second_percent": 24, "third": "In", "third_percent": 17, "fourth": null, "fourth_percent": 0}, "nominal_atomic_percent": {"In": 7.31, "O": 56.99, "Sn": 10.32, "Zn": 25.38}, "method": "One cell of this glass, which learned potentials quenched from the melt and DFT then relaxed. One cell's values scatter about the glass's. Springs kept the hot anions from pairing. So fast a quench leaves more disorder than a real glass has, and the composition may really crystallise or unmix. VASP then calculated the cells in r²SCAN+rVV10 at one k-point, without spin. A cell counts as relaxed if no force is over 0.15 eV/Å. A learned potential proposes how the ions follow a strain or a field, and directions in which it slides are pinned. That can leave one cell's modulus a fifth too high. The moduli are Voigt's averages, an upper bound. Neighbours are counted within 1.32 times the cation's usual distance to its three nearest anions, and their means are over the cations. The mean bond length averages each kind of bond's median. The formation energy is from the elements' crystals and molecules, whose runs had their own cutoff and k-meshes, with no correction. The electrons' responses are plain r²SCAN's. ε∞ is from our DFT code, by perturbation theory on a 3×3×3 mesh, with the cells as VASP had relaxed them. The ions' part of κ is VASP's, with Born charges from a finite field at one k-point. The spectrum is VASP's, of independent electrons on a 3×3×3 mesh, with the empty bands raised by HSE06's shift. Tauc's line is fitted where α is 30,000 to 200,000 per cm, and no gap is given where it ends well below the cells' lowest transitions. The index is at 633 nm, from our DFT code's ε∞, with that spectrum's dispersion.", "check_against_measurements": {"summary": "Against measurements on dense films and bulk glasses of oxides and oxynitrides, this method's mean error, and its root-mean-square error in a change, were: density 1% low and 5% (45 cases); Young's modulus 18% low and 21% (29 cases); index 1% high and 3% (34 cases); dielectric constant κ 3% low and 37% (76 cases); Tauc gap 13% low and 23% (31 cases, and 1 with no value). Over amorphous materials of all sorts, they were 1% high and 2% for 50 bond lengths, and 1% high and 13% for 53 coordination numbers. No formation energy or thermal conductivity was compared. Those cases had ε∞ from VASP's finite field at one k-point, so the index and κ with our DFT code's ε∞ haven't been compared with measurements.", "properties": {"density": {"bar": "met", "least_change_taken_as_resolved": "12%"}, "Young's modulus": {"bar": "missed, with an error in a change of 21% (23% among films), against a bar of 11% and 64% for predicting no change", "least_change_taken_as_resolved": "26%"}, "refractive index": {"bar": "missed, with an error in a change of 4.1% among films, against a bar of 3.5% and 19% for predicting no change", "least_change_taken_as_resolved": "7%"}, "dielectric constant κ": {"bar": "missed, with an error in a change of 37% (45% among films), against a bar of 15% and 90% for predicting no change", "least_change_taken_as_resolved": "57%"}, "mean bond length": {"bar": "missed, with an error in a change of 2.7% among films, against a bar of 2% and 22% for predicting no change", "least_change_taken_as_resolved": "4%"}, "mean coordination number": {"bar": "missed, with an error in a change of 13% (15% among films), against a bar of 10% and 69% for predicting no change", "least_change_taken_as_resolved": "17%"}}}, "atoms_in_the_cell": {"In": 8, "O": 57, "Sn": 10, "Zn": 25}, "density_g_per_cm3": 6.072, "youngs_modulus_gpa": 105.985, "mean_coordination": 4.884, "mean_bond_length_angstrom": 2.055, "formation_energy_ev_per_atom": -1.638, "static_dielectric_constant": 14.139, "refractive_index": 2.18, "bulk_modulus_gpa": 109.512, "shear_modulus_gpa": 39.585, "electronic_dielectric_constant": 4.391, "hse06_gap_between_levels_at_gamma_ev": 1.903, "failures": [], "structure_from_the_learned_potential": {"cubic_cell_side_angstrom": 10.869, "positions_angstrom": {"In": [[7.826, 0.419, 10.025], [10.737, 8.876, 9.541], [1.635, 1.502, 5.552], [6.728, 3.223, 0.289], [5.033, 3.12, 6.061], [4.229, 2.866, 3.0], [0.336, 1.315, 9.285], [1.114, 5.508, 3.645]], "O": [[0.576, 0.598, 7.101], [9.776, 2.677, 8.462], [5.853, 5.217, 5.079], [2.815, 4.885, 4.665], [4.968, 4.063, 10.492], [4.017, 4.169, 7.539], [4.847, 10.058, 0.264], [10.338, 6.627, 2.693], [1.535, 10.467, 9.362], [0.157, 6.536, 5.323], [1.06, 8.113, 7.943], [9.626, 7.741, 0.11], [3.538, 5.814, 9.436], [0.356, 3.119, 5.542], [9.839, 9.408, 5.315], [3.105, 10.228, 6.125], [1.9, 5.282, 1.305], [5.498, 1.103, 6.283], [6.154, 9.048, 6.365], [10.845, 3.857, 2.771], [9.182, 7.75, 8.362], [6.702, 3.981, 7.277], [1.533, 2.964, 9.924], [3.805, 0.362, 2.926], [1.193, 5.189, 7.737], [0.956, 0.511, 3.856], [7.033, 7.731, 0.435], [6.69, 1.913, 9.253], [8.11, 8.171, 3.23], [7.447, 10.496, 1.097], [9.655, 10.67, 9.228], [10.252, 4.696, 0.305], [3.441, 2.203, 4.917], [8.093, 0.858, 6.603], [6.029, 2.662, 4.197], [0.37, 1.444, 0.95], [8.595, 2.201, 0.313], [4.414, 7.282, 0.639], [7.505, 4.852, 9.794], [6.814, 9.685, 8.987], [2.22, 9.824, 1.152], [8.897, 1.37, 3.655], [6.201, 10.514, 3.813], [2.514, 7.242, 3.237], [2.533, 2.53, 1.872], [7.357, 4.905, 1.765], [9.239, 5.184, 7.298], [5.612, 1.985, 1.566], [1.476, 7.639, 10.712], [3.747, 7.032, 6.042], [8.004, 7.189, 5.654], [3.911, 8.795, 8.873], [5.424, 7.586, 3.31], [6.212, 6.929, 8.693], [9.992, 10.06, 1.975], [8.552, 4.462, 4.372], [4.635, 4.962, 2.529]], "Sn": [[5.469, 5.013, 8.8], [9.619, 7.595, 4.45], [4.234, 6.28, 4.212], [5.549, 8.419, 10.025], [1.894, 0.625, 2.152], [7.729, 5.242, 6.019], [5.589, 0.05, 1.944], [8.551, 8.808, 1.423], [0.952, 3.472, 0.963], [2.691, 7.919, 1.428]], "Zn": [[4.345, 0.259, 4.919], [10.626, 6.671, 7.305], [2.51, 7.311, 8.961], [2.475, 4.251, 8.918], [2.616, 5.543, 6.524], [9.684, 10.745, 6.8], [1.742, 9.857, 7.373], [7.202, 1.128, 4.774], [9.237, 4.964, 2.204], [8.21, 6.676, 9.752], [6.745, 4.257, 3.462], [6.554, 8.64, 4.486], [3.777, 5.231, 0.621], [3.157, 10.197, 10.204], [7.87, 2.415, 7.799], [9.364, 1.14, 1.72], [0.174, 6.442, 0.705], [6.371, 10.778, 7.396], [7.536, 8.187, 7.434], [10.676, 3.886, 7.164], [6.134, 6.529, 1.809], [9.175, 3.838, 9.85], [4.248, 8.733, 6.752], [10.028, 10.62, 3.865], [9.84, 2.934, 4.269]]}}, "structure_relaxed_by_dft": {"cubic_cell_side_angstrom": 10.836, "positions_angstrom": {"In": [[7.824, 0.399, 10.03], [10.73, 8.848, 9.543], [1.666, 1.497, 5.522], [6.803, 3.213, 0.252], [4.999, 3.135, 6.027], [4.242, 2.887, 2.949], [0.297, 1.321, 9.246], [1.083, 5.393, 3.652]], "O": [[0.559, 0.64, 7.047], [9.754, 2.676, 8.375], [5.839, 5.219, 5.085], [2.812, 4.874, 4.675], [4.986, 4.039, 10.489], [3.995, 4.178, 7.515], [4.826, 10.056, 0.249], [10.308, 6.569, 2.696], [1.51, 10.452, 9.314], [0.146, 6.432, 5.343], [1.067, 8.097, 7.914], [9.618, 7.728, 0.154], [3.529, 5.795, 9.427], [0.46, 3.194, 5.392], [9.867, 9.319, 5.359], [3.064, 10.22, 6.059], [1.869, 5.224, 1.305], [5.416, 1.127, 6.329], [6.135, 9.053, 6.36], [10.728, 3.812, 2.678], [9.17, 7.731, 8.378], [6.671, 3.955, 7.298], [1.544, 2.924, 9.86], [3.788, 0.343, 2.893], [1.174, 5.168, 7.739], [0.953, 0.527, 3.834], [7.011, 7.686, 0.458], [6.655, 1.86, 9.216], [8.074, 8.099, 3.277], [7.406, 10.403, 1.117], [9.617, 10.612, 9.112], [10.222, 4.702, 0.162], [3.445, 2.215, 4.845], [8.055, 0.82, 6.576], [6.03, 2.662, 4.188], [0.368, 1.405, 0.906], [8.582, 2.098, 0.332], [4.396, 7.281, 0.644], [7.459, 4.888, 9.782], [6.811, 9.637, 8.981], [2.19, 9.804, 1.129], [8.884, 1.328, 3.679], [6.177, 10.494, 3.814], [2.473, 7.191, 3.236], [2.51, 2.546, 1.857], [7.339, 4.875, 1.775], [9.221, 5.127, 7.412], [5.63, 1.994, 1.546], [1.494, 7.625, 10.681], [3.732, 7.037, 6.045], [8.012, 7.153, 5.723], [3.901, 8.793, 8.83], [5.382, 7.599, 3.304], [6.17, 6.928, 8.662], [9.966, 9.996, 2.031], [8.543, 4.426, 4.492], [4.62, 4.986, 2.522]], "Sn": [[5.446, 5.004, 8.796], [9.6, 7.521, 4.468], [4.209, 6.281, 4.214], [5.52, 8.404, 10.014], [1.89, 0.639, 2.13], [7.693, 5.231, 6.093], [5.572, 0.064, 1.937], [8.523, 8.752, 1.478], [0.911, 3.436, 0.9], [2.689, 7.926, 1.453]], "Zn": [[4.359, 0.265, 4.891], [10.599, 6.664, 7.322], [2.523, 7.3, 8.923], [2.484, 4.218, 8.886], [2.588, 5.558, 6.522], [9.634, 10.651, 6.859], [1.704, 9.842, 7.313], [7.188, 1.12, 4.776], [9.214, 4.946, 2.037], [8.153, 6.735, 9.793], [6.792, 4.254, 3.497], [6.524, 8.625, 4.5], [3.746, 5.193, 0.621], [3.144, 10.204, 10.142], [7.848, 2.365, 7.778], [9.344, 1.109, 1.757], [0.215, 6.411, 0.698], [6.323, 10.787, 7.431], [7.509, 8.199, 7.459], [10.696, 3.849, 7.038], [6.08, 6.485, 1.818], [9.245, 4.232, 9.387], [4.231, 8.746, 6.746], [10.022, 10.553, 3.925], [9.801, 2.911, 4.242]]}}, "run_times": ["r²SCAN response to a field in our DFT code, 4 runs (100 to 102 atoms): 27 to 30 s each on one H100."]}